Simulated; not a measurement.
{"step": "Me-amd* + CH3OH* → HMe-amd* + CH3O*", "abbreviations": {"HMe-amd": "N,N'-dimethylacetamidine, C4H10N2", "Me-amd": "N,N'-dimethylacetamidinate, C4H9N2"}, "face": "Ir(111)", "about": "Part of a network of reactions for the thermal atomic layer deposition of Ir on itself. The slab was cut from the crystal at rev-vdW-DF2's lattice (a = 3.859 Å), and is 11.1 Å thick, with its lowest 67% of atoms held. In rev-vdW-DF2's tests of this slab with Cl, CO and an adatom, a finer k-mesh than the energies' moved an energy of adsorption by up to 0.02 eV (1.0%), a wider cell (where the site was the same) by 0.05 eV (2.3%), and more held layers by 0.06 eV (2.9%), where the percentages are of those energies' mean size.", "method": "Plane-wave PAW DFT in our DFT code. rev-vdW-DF2 made the structures and vibrations, from starts that learned potentials proposed, and r²SCAN+rVV10, optB88-vdW and RPBE are single points on those structures. optB88-vdW is close kin to rev-vdW-DF2, so their agreement shows little, and RPBE has no dispersion, so it binds large fragments too weakly. A star marks what is adsorbed. Each fragment is alone in its cell on a clean face, where a film that grows is crowded and rough. Energies are electronic, with no zero-point energy unless they say so. The slab is Ir96, with its lowest 64 atoms held, in a cell of 1.03 nm² by 30 Å, with a dipole correction. Its k-mesh is 2×2 shifted for structures and 3×3 shifted for energies, which are extrapolated from a Gaussian smearing of 0.2 eV. Each energy had a search for lower electronic states. rev-vdW-DF2's also tested for a magnet, and the other methods have spin only where it found one. Wavenumbers are with the slab held still, so by the reduced mass the stretch of a bond to one of its atoms is too low, by up to about half where that atom is much the lighter. Reactants and products are each at their lowest found, and apart, from runs that aren't among those timed here. Atoms count as bonded within 1.22 times the sum of their covalent radii plus 0.1 Å, and hollows of different stacking aren't told apart.", "search": "The learned potential PET-MAD began 18 scans and 40 guesses with the bonds half made, and refined the lowest, which it also tried at 24 other places. Another learned potential climbed from 32 copies of the lowest tops. DFT tried 2 of the lowest paths, and a lower one may exist. Moves between sites and conformers are taken to be faster than the step. One calculator jumped between all these structures, which is the likely cause of any warning on its trajectory's energy.", "known_errors": ["Against 15 barriers of small molecules on Ru, Rh, Ir and NiAl, derived from measurements (three are those of functionals that match molecular beams, one of them RPBE), the mean absolute error was 0.41 eV (46% of the mean size) in rev-vdW-DF2, 0.50 (55%) in r²SCAN+rVV10, 0.35 (39%) in optB88-vdW and 0.16 (18%) in RPBE. On average rev-vdW-DF2 put the 7 from the gas 0.56 eV (77%) too low, the 5 splittings on the surface 0.29 eV (31%) too low and the 3 recombinations 0.28 eV (22%) too high. In rev-vdW-DF2, 29 differences between them of over 0.2 eV (0.87 on average) were 58% off, and 86% had the right sign. So rev-vdW-DF2 missed our pass mark (0.2 eV and 25%, with differences under 50% off and 85% right in sign). RPBE met it. Trends between faces are barely tested. No measured case had a halogen, a precursor or a large ligand, or was on Mo or a silicide.", "A random 162 steps were searched again on PET-MAD alone, about three times as hard and from another seed. In rev-vdW-DF2 its top was over 0.1 eV lower (about 14% of a typical barrier) in 24, and that much higher in 11. Only 10 of the lower ones were converged saddles that lead to the products, and those were at most 0.5 eV lower.", "As a test of the program alone, VASP made r²SCAN+rVV10 single points on the same structures for 1099 steps of smaller fragments without spin. Its barriers differed from our DFT code's by a mean 0.004 eV (0.6% of their mean size), and by at most 0.03."], "outcome": "The top is a saddle that was converged on DFT's forces, with a negative curvature along its mode. DFT relaxations from its two sides gave the structures before and after it. Those could stop at 0.05 eV/Å, so either may be a shelf and no true minimum.", "top_above_the_reactants_eV": {"rev-vdW-DF2": 0.34, "r²SCAN+rVV10": 0.36, "optB88-vdW": 0.34, "RPBE": 0.63, "range": "0.29 eV, 69% of their mean size (0.02 eV without RPBE)"}, "reaction_energy_eV": {"rev-vdW-DF2": 0.3, "r²SCAN+rVV10": 0.26, "optB88-vdW": 0.38, "RPBE": 0.81, "range": "0.55 eV, 126% of their mean size (0.12 eV without RPBE)", "signs": "agree"}, "rates": {"about": "By transition-state theory, at kT/h over the highest in free energy of the top and the two sides, with no tunnelling, diffusion or count of equivalent paths. Where two fragments meet, a constant is per site, and is to be multiplied by both coverages. The adsorbate's atoms vibrate harmonically on a rigid slab, with imaginary modes and those under 50 cm⁻¹ raised to that, which understates the entropy of what is loosely bound.", "°C": [200, 300, 400], "forward": {"rev-vdW-DF2_zero_point_change_to_the_top_eV": -0.1, "rev-vdW-DF2_prefactor_over_the_top_at_300_°C_per_s": "2.3e+11", "log10_rate_constant_per_s": {"rev-vdW-DF2": [8.0, 8.5, 9.0], "r²SCAN+rVV10": [8.4, 8.9, 9.3], "optB88-vdW": [7.1, 7.8, 8.4], "RPBE": [2.5, 4.1, 5.2], "range": [5.9, 4.8, 4.1], "range_without_RPBE": [1.3, 1.1, 0.9]}}, "backward": "In every method its free energy only falls, so it's at the theory's ceiling of kT/h, about 1e13 per s."}, "in_rev-vdW-DF2": {"apart": {"Me-amd*": "N to 1 Ir (×2)", "CH3OH*": "O to 1 Ir", "HMe-amd*": "N to 2 Ir; C to 1 Ir; N to 1 Ir", "CH3O*": "O to 3 Ir"}, "along_the_path": {"before": {"eV_against_the_top_on_the_structures_mesh": -0.19, "parting_O20–H21_Å": 1.0, "forming_N5–H21_Å": 1.82, "bonded": "N to 1 Ir (×2); O to 1 Ir"}, "top": {"eV_against_the_top_on_the_structures_mesh": 0.0, "parting_O20–H21_Å": 1.3, "forming_N5–H21_Å": 1.2, "bonded": "N to 1 Ir (×2); O to 1 Ir"}, "after": {"eV_against_the_top_on_the_structures_mesh": -0.01, "parting_O20–H21_Å": 1.45, "forming_N5–H21_Å": 1.11, "bonded": "N to 1 Ir (×2); O to 1 Ir"}}, "at_the_top": {"bonds_to_the_slab_Å": {"N5–Ir(s)": [2.18], "N11–Ir(s)": [2.09], "O20–Ir(s)": [2.07]}, "own_bonds_Å": {"C1–N5": 1.48, "N5–C6": 1.41, "C6–C7": 1.5, "C6–N11": 1.31, "N11–C12": 1.46, "C16–O20": 1.42, "N5–H21": 1.2}, "bader_charge_e": -0.23, "bader_charges_e": {"C1": 0.3, "N5": -1.03, "C6": 0.94, "C7": 0.02, "N11": -1.06, "C12": 0.31, "C16": 0.49, "O20": -1.03}, "work_function_eV": {"clean": 5.75, "with_it": 3.79}, "d_band_centre_of_the_bonded_atoms_when_clean_eV": -2.13, "largest_move_of_a_slab_atom_Å": 0.12, "wavenumbers_cm-1": "365i 63 88 97 116 131 162 172 194 225 227 255 259 269 298 302 362 408 419 495 544 580 706 792 952 994 1014 1037 1071 1088 1102 1116 1123 1136 1145 1271 1347 1367 1371 1392 1396 1404 1411 1416 1421 1429 1434 1438 1455 1532 1576 2836 2871 2915 2918 2942 2952 2963 2992 2999 3008 3018 3060", "structure_Å": "C1 0.00 0.00 3.01; H2 -0.29 0.98 2.62; H3 1.09 -0.10 2.89; H4 -0.27 -0.06 4.08; N5 -0.73 -1.02 2.23; C6 -0.69 -2.33 2.73; C7 0.15 -2.65 3.93; H8 0.39 -3.72 3.97; H9 1.10 -2.09 3.86; H10 -0.33 -2.36 4.87; N11 -1.46 -3.23 2.16; C12 -1.74 -4.46 2.90; H13 -1.78 -4.28 3.98; H14 -2.71 -4.85 2.56; H15 -0.98 -5.24 2.67; C16 -3.99 0.05 2.93; H17 -3.94 1.11 2.60; H18 -3.63 -0.02 3.98; H19 -5.05 -0.27 2.89; O20 -3.19 -0.80 2.13; H21 -1.90 -0.78 2.25; Ir(s) -0.50 -0.83 0.07; Ir(s) -1.88 -3.22 0.12; Ir(s) -3.30 -0.81 0.06"}}, "notes": ["In optB88-vdW, RPBE the top lies below the reactants or the products, so the barrier is only the rise to the higher of those."], "run_times": ["a search for a fragment's poses with the learned potential PET-MAD (111 atoms): 631 s on 16 vCPUs (AMD EPYC).", "a search for a step's saddles with the learned potential PET-MAD (117 atoms): 1,999 s on 16 vCPUs (AMD EPYC).", "rev-vdW-DF2 search for a saddle and its ends in our DFT code, with the learned potential PET-MAD choosing the steps (117 atoms): 1,025 s on 16 vCPUs (Intel Xeon).", "rev-vdW-DF2 relaxation of a slab in our DFT code (96 atoms): 58 s on 16 vCPUs (AMD EPYC).", "rev-vdW-DF2 single point on a slab in our DFT code, with a search for lower electronic states, 3 runs (96 to 117 atoms): 37 to 756 s each on 16 vCPUs (AMD EPYC, Intel Xeon).", "r²SCAN+rVV10 single point on a slab in our DFT code, with a search for lower electronic states, 2 runs (96 to 117 atoms): 276 to 338 s each on 16 vCPUs (AMD EPYC).", "optB88-vdW single point on a slab in our DFT code, with a search for lower electronic states, 2 runs (96 to 117 atoms): 70 to 290 s each on 16 vCPUs (AMD EPYC, Intel Xeon).", "RPBE single point on a slab in our DFT code, with a search for lower electronic states, 2 runs (96 to 117 atoms): 52 to 124 s each on 16 vCPUs (AMD EPYC, Intel Xeon).", "searches for saddles and their ends with a learned potential, and not DFT (117 atoms): 29 s on one shared H100.", "rev-vdW-DF2 force constants of an adsorbate by finite differences in our DFT code, 4 runs (117 atoms): 796 to 1,682 s each on 16 vCPUs (AMD EPYC, Intel Xeon)."]}